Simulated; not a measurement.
{"formula": "Ti4ZnAl3", "space_group": "P4/mmm", "property": "plasma frequency and Fermi velocity", "method": {"name": "r²SCAN", "program": "The DFT code and BoltzTraP2 26.3.1", "known_error": "In our tests on 28 metals, its plasma frequencies missed the measured ones by 13% in the median and were mostly too high, most of all in the magnets Fe and FeSn, at 1.7 and 2.6 times the measured."}, "notes": ["BoltzTraP2 interpolated the bands from 1452 irreducible k-points. The sums over the Fermi surface are at 300 K, without spin–orbit coupling. The plasma frequency is Drude's, unscreened. All electrons are taken to have one mean free path λ, which isn't calculated. Correlations that make electrons heavier are left out.", "These are the figures of the magnetic order that is given, and can change much with that order.", "The remaining notes are on the crystal's structure and ground state.", "r²SCAN can give a metal moments that are too large, or that the real one lacks, and can choose the wrong order."], "caution": "The crystal's structure or ground state is in some doubt; see the notes after the results.", "structure": {"cell": {"a": 2.808, "c": 16.169}, "sites": [["Ti", "2g", 0, 0, 0.1209], ["Ti", "2g", 0, 0, 0.3743], ["Zn", "1c", 0.5, 0.5, 0], ["Al", "1d", 0.5, 0.5, 0.5], ["Al", "2h", 0.5, 0.5, 0.2482]], "relaxed_in": "r²SCAN", "starting_structure": "a calculated one from the Alexandria database"}, "values": {"plasma_frequency_eV": 3.8, "rms_fermi_velocity_1e5_m_per_s": 3.91, "resistivity_times_mean_free_path_1e-16_ohm_m2": 14.2, "lowest_plasma_frequency_eV": 2.28, "highest_plasma_frequency_eV": 4.37, "resistivity_times_mean_free_path_along_best_axis_1e-16_ohm_m2": 10.9, "resistivity_times_mean_free_path_along_worst_axis_1e-16_ohm_m2": 36.1}, "ground_state": {"method": "r²SCAN", "program": "dft", "energy_above_hull_meV_per_atom": 0, "magnetic_order": "antiferromagnetic", "kind_of_order_is_decided_in_this_method": false}, "notes_on_the_results": {"notes": ["The plasma frequency is 4.37 eV in the ab plane and 2.28 along c, with a root mean square of 3.80. On their own k-mesh, these sums have 0.58 states per eV and atom at the Fermi level.", "The resistivity times λ is 10.9 × 10⁻¹⁶ Ω m² in the ab plane and 36.1 along c, with a harmonic mean of 14.2.", "The remaining notes are on the crystal's structure and ground state.", "The magnetic order is undecided, since the lowest states are too close to rank with confidence."]}, "run_times": {"this_property": ["r²SCAN single point with band energies, 11 runs (16 atoms, 512 k-points, spin-polarised): from 19 s (bands at 120 k-points) to 63 s (bands at 320 k-points) on 16 vCPUs (AMD EPYC), summing to 7.7 min.", "BoltzTraP2, band interpolation and Boltzmann transport, 5 runs (16 atoms): from 7 s (24 bands, 49 irreducible k-points) to 32 s (26 bands, 1,452 irreducible k-points) on 4 vCPUs (AMD EPYC), summing to 69 s.", "Together these used 2.1 vCPU-hours."]}}